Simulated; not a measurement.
{"formula": "Y2Rh2O7", "space_group": "Fd-3m", "property": "magnetic ordering temperature, exchange couplings and magnons", "method": {"name": "r²SCAN linear response, with a classical Monte Carlo", "program": "The DFT code and UppASD 6.0.2"}, "notes": ["These values belong to the calculated collinear order, which may well not be the real one, and another order would have others.", "The spins are turned slightly, with all the electrons free to relax, and the energy is mapped on E = −Σ J e·e over pairs of unit vectors, so a positive J favours parallel spins.", "The Curie–Weiss temperature is much rougher than an ordering temperature, and can have the wrong sign where couplings compete.", "A coupling's neighbours are the number of such pairs that an atom of its first site has, on average.", "An element's sites are numbered as they come in the structure.", "The remaining notes are on the crystal's structure and ground state.", "Without a U, r²SCAN can turn an insulating oxide or halide with moments into a metal.", "r²SCAN can give a metal moments that are too large, or that the real one lacks, and can choose the wrong order."], "caution": "Some of these results are doubtful; see the notes after them.", "structure": {"origin_choice": 2, "cell": {"a": 10.116}, "sites": [["Y", "16c", 0, 0, 0], ["Rh", "16d", 0.5, 0.5, 0.5], ["O", "8a", 0.125, 0.125, 0.125], ["O", "48f", 0.4145, 0.125, 0.125]], "relaxed_in": "r²SCAN", "starting_structure": "a calculated one from the Alexandria database"}, "values": {"curie_temperature_K": 176, "mean_field_temperature_K": 302, "curie_weiss_temperature_K": 302, "model_keeps_the_order": true, "magnon_bandwidth_meV": 218, "spin_wave_stiffness_meV_Å2": 204, "exchange_stiffness_pJ_per_m": 1.3, "mean_spins_with_what_they_induce_μB": {"Rh": 1.0}, "chief_couplings": [{"pair": "Rh–Rh", "distance_Å": 3.58, "neighbours": 6, "J_meV": 14.0}, {"pair": "Rh–Rh", "distance_Å": 6.19, "neighbours": 12, "J_meV": -0.21}, {"pair": "Rh–Rh", "distance_Å": 7.15, "neighbours": 6, "J_meV": 0.49}, {"pair": "Rh–Rh", "distance_Å": 7.15, "neighbours": 6, "J_meV": -0.12}]}, "ground_state": {"method": "r²SCAN", "program": "dft", "energy_above_hull_meV_per_atom": 0, "magnetic_order": "ferromagnetic"}, "notes_on_the_results": {"notes": ["An oxide or a halide without a gap is often a false metal, whose couplings can be far from the real crystal's.", "In this calculation it is a metal. The moment on O2 (0.11 μB) counts as induced, and not as a spin. Induced moments are by Hirshfeld's partitioning.", "All of one atom's couplings add up to: Rh +78.0 meV. The model fades them out between 12 and 24 Å, and each sum is of the faded ones, though the chief couplings are given whole.", "In the model this order is stable against every small turn, so no spiral, canting or other order lies lower.", "Moments this small change their size as they turn, which the model leaves out, so the temperatures may be wrong by a factor of two or more.", "The magnons are from linear spin-wave theory without anisotropy. The higher magnons would be broadened by the electrons' spin flips. The model holds these small moments at a fixed size, so its magnons may be far off.", "The response is on a k-mesh of 343 points, with a smearing of 0.1 eV.", "A metal's distant couplings converge slowly. In our test on 142 metals of up to 16 atoms, by the force theorem, a k-mesh 1.5 times as fine, with the couplings faded out by 36 Å, changed the mean-field temperature by a median 1%. It changed those stiffnesses and magnon speeds that we would give as values by a median 3%, and one in ten by over 14%, and it reversed the order's stability against small turns in 9 of the metals.", "The remaining notes are on the crystal's structure and ground state.", "The Rh ions lie on a symmetry axis and, by a rough count from the net moment, may have their d level partly filled, and no run started from a Jahn–Teller distortion that alternates from ion to ion. So r²SCAN could have missed a gap that needs such a distortion, or an order of the orbitals or charges.", "The ground state leaves out spin–orbit coupling, which is strong on Rh, and can change or remove the moments, and with them the order and any gap."]}, "run_times": {"this_property": ["r²SCAN single point (22 atoms, 4×4×4 k-mesh, spin-polarised, light settings): 12 s on 4 vCPUs (Intel Xeon).", "r²SCAN single point with exchange couplings (22 atoms, 7×7×7 k-mesh, spin-polarised): 8.1 min on 8 vCPUs (Intel Xeon).", "UppASD, classical Heisenberg Monte Carlo temperature scan with the model's ground state and spin waves (4 spins and 1,852 couplings per cell, supercells of some thousands of spins): 5.2 min on 2 vCPUs (AMD EPYC).", "Together these used 76 vCPU-minutes."]}}